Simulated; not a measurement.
{"material": "amorphous SiO₂/largely crystalline HfO₂ with an oxide layer of 75% Ce and 25% Ac", "family": "dipole layers between amorphous silica and largely crystalline hafnia", "design": {"dopant": "Ac", "codopant": "Ce", "share": 75}, "added_cations_1e14_per_cm2": {"Ac": 1.81, "Ce": 5.44}, "method": "Learned potentials made this structure. NEP89 quenched the two films, and PET-MAD relaxed them, and then, with every mass set to 25 u, melted the middle of the stack at 5000 K, held it at 3200 K for 4.5 ps, cooled it to 1400 K in 9 ps and then to 100 K, and relaxed it. r²SCAN at 500 eV (PAW, Γ point, dipole correction) then relaxed it for up to 12 steps, towards 0.12 eV/Å. Atoms tagged 0 stayed where the potentials put them, and those tagged 2 moved as one body. The undoped stacks' and crystalline oxides' values were calculated beforehand in the DFT code, with the same PAW files. A threshold shift is the vacuum step of a blank, which is the same stack with a layer of HfO₂, less this stack's.", "check_against_measurements": "This method missed its check: for six elements, differences between mean shifts were 0.32 V off, where 0.25 was allowed and predicting no change gives 0.44. That supports a large change's direction, and not its size. The other quantities are unchecked. No measured shift was compared for Ac. No measured shift was compared for Ce.", "limits": "There is no silicon channel, gate metal or fixed charge, and the layer was put at the interface by hand. The potentials have no explicit long-range electrostatics. PET-MAD's energies favour large dipoles more than r²SCAN's do, so it probably exaggerates differences between layers. The slab's free faces can set its gap. The melt's height is fixed by an assumed volume for each oxide, which the added thickness mostly repeats.", "note": "This is one small glass. Its step scatters from glass to glass by 0.6 to 1.2 V, depending on the layer, so only the mean of many is a prediction. A state's shares are as the DFT code divides it among the atoms, and another division would give other shares.", "zero_of_the_shifts": "The blank only adds HfO₂ to HfO₂, which should shift nothing, yet its vacuum step lies 0.26 ± 0.05 V from that of the stack with no layer, for an unknown cause. So the zero of these shifts is unsure by about that much, and those from the blank were mostly more negative than the measured ones.", "threshold_shift_of_all_cells_V": {"mean": -0.595, "standard_error": 0.069, "cells": 121, "mean_from_the_stack_with_no_layer": -0.328}, "r2SCAN": {"vacuum_step_hafnia_less_silica_eV": -0.399, "slab_gap_eV": 1.012, "highest_filled_state_shares": {"O": 0.92, "Si": 0.0, "Hf": 0.04, "Ce": 0.03, "Ac": 0.01}, "lowest_empty_state_shares": {"O": 0.04, "Si": 0.0, "Hf": 0.0, "Ce": 0.96, "Ac": 0.0}, "threshold_shift_V": -1.458, "largest_force_left_eV_per_angstrom": 0.319, "dopants": {"Ac": {"effective_coordination_number": 5.5, "oxygen_bond_angstrom": 2.53, "share_of_its_oxygens_on_Si": 0.42, "share_of_its_oxygens_on_Hf": 0.58}, "Ce": {"effective_coordination_number": 4.33, "oxygen_bond_angstrom": 2.195, "share_of_its_oxygens_on_Si": 0.42, "share_of_its_oxygens_on_Hf": 0.5}}, "Si_O_Si_bridges": 39, "oxygens_on_one_Si": 17, "O_O_bonds": 0}, "structure_from_the_learned_potentials": {"cell_angstrom": [10.5, 10.5, 30.0], "elements": "O O Si O Si O O O O O Si Si O O O O O O O Si O O Si O O O O O Si O O O O Si O Si O Si O O Si O O O Si O O O Si O Si Si Si Si Si O O O O O O O O O Si Si Si Si O Si O Si Hf O O O Hf Hf O O O O O O Hf Hf O O O O O O O O O O O O O O O Hf Hf O O Hf Hf O O Hf Hf O O O Hf O O Hf Hf Hf O Hf O O O O O Hf O O Hf Hf O Hf O O O O Hf Hf O O Hf Hf O O O Ce Ce O O O Ce O O Ce Ce O O Ac Ac O Ce O O O O", "tags": "00010011011110000011101100110101000001010110010010111111110011111000000011221221212122212111122122222211211112222122112211212112221121111212111211111111111111111111111", "positions_angstrom": [[3.497, 2.172, 6.461], [4.709, 10.22, 8.788], [0.591, 2.062, 8.823], [7.433, 2.602, 9.324], [2.102, 1.363, 6.471], [1.678, 7.81, 5.363], [0.831, 1.931, 10.443], [3.098, 0.971, 10.297], [9.574, 1.588, 8.479], [8.6, 0.765, 10.795], [6.283, 3.636, 9.624], [7.599, 6.635, 14.146], [5.601, 3.852, 10.992], [1.025, 2.388, 5.805], [9.637, 4.157, 6.554], [4.038, 8.484, 6.015], [7.383, 0.137, 8.43], [5.687, 0.768, 6.621], [5.246, 7.708, 10.781], [1.656, 1.886, 18.575], [9.84, 6.193, 10.601], [10.448, 8.305, 9.096], [4.556, 0.962, 9.776], [8.124, 5.195, 16.681], [1.365, 6.654, 7.743], [8.922, 6.267, 8.174], [7.885, 7.893, 10.15], [2.448, 7.904, 10.029], [2.509, 8.99, 6.121], [9.903, 1.091, 13.141], [2.26, 10.498, 5.596], [1.611, 10.169, 11.99], [4.19, 7.248, 8.392], [8.236, 1.189, 9.298], [9.948, 6.637, 5.828], [6.011, 10.142, 7.762], [7.526, 5.428, 6.134], [3.931, 7.108, 9.97], [5.747, 3.474, 6.536], [2.741, 0.981, 14.976], [4.978, 2.168, 7.075], [7.275, 6.963, 12.56], [8.582, 7.682, 14.929], [4.911, 2.234, 8.718], [9.001, 5.64, 6.682], [4.754, 0.511, 13.272], [5.216, 6.1, 6.496], [1.629, 1.094, 8.019], [9.131, 4.537, 15.606], [0.963, 3.523, 8.182], [3.658, 1.639, 13.838], [9.252, 7.19, 9.493], [6.095, 0.433, 12.363], [1.913, 1.126, 11.392], [6.77, 7.98, 11.368], [3.644, 5.647, 10.506], [1.49, 2.837, 19.872], [0.212, 5.04, 15.592], [6.573, 4.87, 8.588], [2.074, 9.091, 7.674], [6.624, 9.416, 12.116], [5.687, 1.001, 10.883], [8.959, 3.225, 11.873], [7.283, 1.353, 12.93], [8.755, 1.647, 12.206], [6.244, 4.941, 6.981], [4.938, 7.596, 7.023], [1.471, 7.997, 8.669], [6.199, 8.6, 7.296], [1.042, 6.544, 6.144], [1.518, 5.007, 5.861], [0.704, 3.779, 6.58], [1.995, 4.764, 16.991], [4.572, 0.094, 20.831], [6.277, 6.537, 22.822], [9.777, 4.014, 22.632], [6.189, 9.209, 20.534], [8.026, 5.422, 23.114], [8.022, 9.301, 24.568], [9.688, 6.907, 19.772], [6.276, 4.013, 22.63], [3.591, 6.314, 13.475], [2.776, 6.537, 22.824], [9.132, 3.095, 19.292], [4.526, 5.423, 23.114], [1.025, 0.174, 23.1], [8.029, 6.862, 24.634], [8.406, 0.187, 16.813], [9.775, 1.294, 22.814], [2.1, 6.729, 16.201], [7.943, 5.043, 20.959], [1.6, 4.421, 12.239], [1.005, 9.084, 14.997], [4.524, 9.302, 24.572], [4.526, 6.861, 24.637], [8.964, 2.97, 15.538], [6.273, 9.265, 22.618], [4.524, 4.048, 24.583], [9.776, 6.54, 22.812], [4.524, 1.606, 24.629], [9.776, 9.268, 22.616], [6.277, 8.012, 24.204], [6.237, 3.966, 20.446], [6.676, 7.58, 19.494], [2.776, 9.263, 22.618], [9.937, 8.845, 20.649], [9.787, 4.782, 20.122], [4.295, 8.145, 20.31], [8.07, 10.064, 21.03], [1.025, 5.422, 23.113], [9.776, 8.01, 24.199], [1.027, 4.048, 24.585], [1.025, 1.606, 24.631], [3.693, 8.621, 14.767], [2.776, 8.011, 24.205], [2.775, 1.289, 22.812], [6.502, 10.271, 18.884], [5.025, 1.266, 18.966], [9.776, 2.756, 24.212], [6.275, 2.755, 24.21], [1.315, 7.952, 20.514], [2.676, 9.508, 20.297], [8.024, 4.048, 24.586], [10.223, 7.687, 17.219], [2.774, 4.013, 22.629], [4.598, 5.322, 20.952], [2.336, 8.689, 18.379], [4.524, 0.173, 23.098], [1.021, 6.861, 24.634], [6.275, 1.289, 22.816], [1.001, 7.094, 18.69], [2.805, 4.232, 20.476], [8.025, 1.606, 24.632], [4.854, 6.668, 19.063], [1.058, 5.203, 21.025], [3.988, 4.892, 16.291], [0.478, 5.122, 18.312], [1.024, 9.301, 24.571], [0.202, 7.281, 15.34], [8.025, 0.176, 23.099], [9.421, 9.548, 18.93], [5.992, 4.974, 18.673], [4.193, 6.754, 15.413], [2.776, 2.755, 24.208], [4.893, 7.475, 17.226], [8.565, 5.26, 14.131], [6.696, 2.1, 20.002], [8.563, 1.124, 18.853], [3.047, 9.826, 16.574], [2.886, 5.65, 18.81], [2.644, 2.029, 12.546], [2.83, 0.751, 18.922], [2.221, 8.434, 13.103], [6.199, 6.339, 14.922], [5.958, 2.397, 17.469], [10.186, 4.961, 12.261], [6.119, 4.109, 16.556], [0.668, 7.004, 13.325], [4.39, 3.068, 14.039], [10.195, 0.89, 15.445], [7.83, 8.392, 17.416], [0.921, 10.375, 20.968], [3.738, 4.493, 12.338], [4.307, 2.972, 19.929], [4.677, 0.137, 17.19], [0.361, 1.182, 17.935], [2.248, 2.844, 17.367]]}, "structure_after_r2SCAN": {"cell_angstrom": [10.5, 10.5, 30.0], "elements": "O O Si O Si O O O O O Si Si O O O O O O O Si O O Si O O O O O Si O O O O Si O Si O Si O O Si O O O Si O O O Si O Si Si Si Si Si O O O O O O O O O Si Si Si Si O Si O Si Hf O O O Hf Hf O O O O O O Hf Hf O O O O O O O O O O O O O O O Hf Hf O O Hf Hf O O Hf Hf O O O Hf O O Hf Hf Hf O Hf O O O O O Hf O O Hf Hf O Hf O O O O Hf Hf O O Hf Hf O O O Ce Ce O O O Ce O O Ce Ce O O Ac Ac O Ce O O O O", "tags": "00010011011110000011101100110101000001010110010010111111110011111000000011221221212122212111122122222211211112222122112211212112221121111212111211111111111111111111111", "positions_angstrom": [[3.497, 2.172, 6.461], [4.709, 10.22, 8.788], [0.591, 2.062, 8.823], [7.386, 2.565, 9.2], [2.102, 1.363, 6.471], [1.678, 7.81, 5.363], [0.843, 2.034, 10.424], [3.084, 0.916, 10.266], [9.574, 1.588, 8.479], [8.602, 0.892, 10.826], [6.372, 3.671, 9.671], [7.268, 6.517, 13.96], [5.525, 3.792, 10.962], [1.025, 2.388, 5.805], [9.637, 4.157, 6.554], [4.038, 8.484, 6.015], [7.383, 0.137, 8.43], [5.687, 0.768, 6.621], [5.183, 7.854, 10.725], [1.141, 1.998, 18.22], [9.804, 6.166, 10.601], [10.448, 8.305, 9.096], [4.554, 0.974, 9.76], [7.74, 5.4, 16.499], [1.365, 6.654, 7.743], [8.922, 6.267, 8.174], [7.874, 7.928, 10.114], [2.429, 7.909, 10.039], [2.509, 8.99, 6.121], [9.85, 2.152, 12.972], [2.26, 10.498, 5.596], [1.384, 10.305, 11.916], [4.19, 7.248, 8.392], [8.236, 1.189, 9.298], [9.948, 6.637, 5.828], [6.011, 10.142, 7.762], [7.526, 5.428, 6.134], [3.925, 7.143, 9.957], [5.747, 3.474, 6.536], [2.545, 0.955, 14.75], [4.978, 2.168, 7.075], [7.04, 6.865, 12.382], [8.262, 7.593, 14.665], [4.911, 2.234, 8.718], [9.001, 5.64, 6.682], [4.779, 0.545, 13.302], [5.216, 6.1, 6.496], [1.629, 1.094, 8.019], [8.716, 4.566, 15.52], [0.963, 3.523, 8.182], [3.629, 1.652, 13.799], [9.245, 7.182, 9.501], [6.098, 0.45, 12.37], [1.905, 1.191, 11.339], [6.719, 8.026, 11.292], [3.684, 5.659, 10.441], [0.975, 2.973, 19.505], [-0.204, 5.028, 15.312], [6.573, 4.87, 8.588], [2.074, 9.091, 7.674], [6.662, 9.439, 12.114], [5.672, 0.992, 10.888], [8.383, 3.537, 11.4], [7.285, 1.415, 12.92], [8.551, 2.045, 12.042], [6.244, 4.941, 6.981], [4.938, 7.596, 7.023], [1.471, 7.997, 8.669], [6.199, 8.6, 7.296], [1.042, 6.544, 6.144], [1.518, 5.007, 5.861], [0.704, 3.779, 6.58], [1.561, 4.864, 16.711], [4.044, 0.254, 20.488], [5.727, 6.725, 22.469], [9.227, 4.202, 22.279], [5.683, 9.35, 20.188], [7.477, 5.61, 22.761], [7.473, 9.489, 24.215], [9.133, 7.094, 19.384], [5.727, 4.201, 22.278], [3.294, 6.334, 13.205], [2.226, 6.725, 22.471], [8.525, 3.321, 18.898], [3.976, 5.611, 22.761], [0.475, 0.362, 22.747], [7.48, 7.05, 24.281], [7.942, 0.215, 16.359], [9.226, 1.482, 22.461], [1.746, 6.738, 15.741], [7.39, 5.235, 20.612], [1.485, 4.406, 12.096], [0.629, 9.115, 14.619], [3.974, 9.49, 24.219], [3.977, 7.049, 24.284], [8.441, 3.015, 15.665], [5.724, 9.453, 22.266], [3.975, 4.236, 24.23], [9.227, 6.728, 22.459], [3.974, 1.794, 24.276], [9.227, 9.456, 22.264], [5.727, 8.2, 23.852], [5.726, 4.115, 20.113], [6.146, 7.685, 19.189], [2.226, 9.451, 22.265], [9.387, 9.095, 20.289], [9.212, 4.934, 19.768], [3.779, 8.291, 19.996], [7.525, 10.194, 20.698], [0.475, 5.61, 22.76], [9.227, 8.198, 23.846], [0.477, 4.236, 24.232], [0.476, 1.794, 24.278], [3.329, 8.645, 14.406], [2.226, 8.199, 23.852], [2.226, 1.477, 22.46], [5.98, 10.398, 18.542], [4.503, 1.408, 18.704], [9.226, 2.944, 23.859], [5.726, 2.943, 23.858], [0.763, 8.139, 20.278], [2.142, 9.655, 20.006], [7.475, 4.236, 24.234], [9.945, 7.824, 16.931], [2.225, 4.201, 22.276], [4.067, 5.482, 20.59], [1.864, 8.754, 18.117], [3.975, 0.361, 22.746], [0.472, 7.049, 24.282], [5.726, 1.477, 22.463], [0.541, 7.164, 18.523], [2.26, 4.37, 20.15], [7.476, 1.794, 24.28], [4.342, 6.812, 18.768], [0.527, 5.411, 20.623], [3.624, 4.971, 16.055], [-0.005, 5.231, 17.977], [0.475, 9.489, 24.218], [-0.155, 7.329, 15.084], [7.476, 0.364, 22.746], [8.857, 9.761, 18.57], [5.483, 5.094, 18.306], [3.821, 6.786, 15.161], [2.226, 2.943, 23.856], [4.343, 7.695, 16.912], [8.118, 5.085, 13.978], [6.145, 2.24, 19.737], [7.936, 1.323, 18.279], [2.707, 9.79, 16.318], [2.382, 5.799, 18.486], [2.725, 2.084, 12.435], [2.285, 0.853, 18.602], [1.873, 8.386, 12.845], [5.821, 6.317, 14.685], [5.697, 2.439, 17.229], [10.024, 4.816, 12.243], [5.75, 4.147, 16.287], [0.341, 6.925, 13.097], [4.342, 3.079, 14.077], [9.797, 0.976, 15.147], [7.482, 8.345, 17.165], [0.373, 10.573, 20.602], [3.622, 4.469, 12.233], [3.774, 3.162, 19.504], [4.159, 0.401, 16.89], [-0.146, 1.314, 17.54], [1.768, 2.934, 17.006]]}, "run_times": ["melt and quench of 2 cells with the learned potential PET-MAD, 64 runs (167 atoms): 2,176 to 5,663 s each on 4 vCPUs (AMD EPYC, Intel Xeon).", "r²SCAN relaxation, 126 runs (167 atoms): 623 to 8,731 s each on 16 vCPUs (AMD EPYC, Intel Xeon).", "HSE06 single point, 4 runs (167 atoms): 1,169 to 1,828 s each on 16 vCPUs (AMD EPYC, Intel Xeon).", "r²SCAN relaxation, with no result as it passed its time limit: 21,604 s on 16 vCPUs (Intel Xeon)."]}